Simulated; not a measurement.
{"formula": "Ba2SeS", "space_group": "R-3m", "property": "surface energy and band edges", "of": {"face": "(1 0 -1 7)", "termination": "half a plane of S, with Ba at 0.58 Å beneath it as cut"}, "method": {"name": "r²SCAN+rVV10 on a slab, with HSE06 for the band edges that are marked so", "program": "dft", "known_error": "In our tests on ten faces, ionisation energies were on average 0.4 eV off in HSE06 and 0.8 in r²SCAN, and up to 1.1 and 1.7 too low (MgO), and seven faces' affinities 0.3 and 0.4 eV off on average, and up to 0.9 and 1.2; the surface energy is untested."}, "notes": ["The band edges are the crystal's own, and leave out the face's states in the gap.", "The cut leaves half of one plane on each side, and a face that ends in a whole plane can have very different values.", "The cut breaks 9.1 Ba–S (3.21 Å) and 3.6 Ba–Se (3.29 Å) bonds per nm², for the two new faces together.", "The slab is bare and stoichiometric. A learned potential (PET-OMat) chose its cut and starting positions, from which r²SCAN+rVV10 relaxed it, with its middle held. A reconstruction may have been missed.", "The remaining notes are on the crystal's structure and ground state.", "The gap in r²SCAN+rVV10 is typically 20 to 30% too narrow, by our tests."], "values": {"surface_energy_J_per_m2": 0.67, "ionisation_energy_eV": 4.79, "electron_affinity_eV": 2.43, "ionisation_energy_hse06_eV": 5.1, "electron_affinity_hse06_eV": 2.19, "gap_at_face_eV": 1.96, "filled_surface_states_above_valence_top_eV": 0.39, "tensile_surface_stress_averaged_over_directions_N_per_m": 0.1, "outer_atoms_move_out_from_slab_middle_A": {"S": -0.19}}, "structure": {"cell": {"a": 4.595, "c": 22.526}, "sites": [["Ba", "6c", 0, 0, 0.2473], ["Se", "3a", 0, 0, 0], ["S", "3b", 0, 0, 0.5]], "relaxed_in": "r²SCAN+rVV10", "starting_structure": "a calculated one from the Alexandria database", "slab": {"atoms": 64, "thickness_A": 20.0, "surface_cell": {"a": 9.19, "b": 12.16, "gamma": 100.9}}}, "ground_state": {"method": "r²SCAN+rVV10", "program": "dft", "energy_above_hull_meV_per_atom": 4, "magnetic_order": "none"}, "run_times": {"this_property": ["The learned potential PET-OMat, first guess at the structure, which DFT may not use (4 atoms): 7 s on 4 vCPUs (AMD EPYC).", "The learned potential PET-OMat, screening and relaxations of candidate slabs, 3 runs (at most 128 atoms): from 32 s (1 face) to 1.7 min (13 faces) on 16 vCPUs (AMD EPYC), summing to 3.1 min.", "r²SCAN+rVV10 relaxation in a fixed cell, 6 runs (cell with vacuum): from 10 s (20 atoms, 8 k-points, 4 steps) to 47 s (48 atoms, 4 k-points, 5 steps) on 16 vCPUs (AMD EPYC), summing to 3.1 min.", "r²SCAN+rVV10 single point, 7 runs (cell with vacuum): from 11 s (28 atoms, 15 k-points) to 59 s (64 atoms, 6 k-points) on 16 vCPUs (AMD EPYC), summing to 2.6 min.", "r²SCAN+rVV10 single point, 5 runs: from 7 s (4 atoms, 102 k-points) to 23 s (32 atoms, 2 k-points, cell with vacuum) on 4 vCPUs (AMD EPYC), summing to 65 s.", "r²SCAN+rVV10 single point with band energies, 3 runs (cell with vacuum): from 26 s (28 atoms, 15 k-points, bands at 18 k-points) to 1.8 min (64 atoms, 6 k-points, bands at 14 k-points) on 16 vCPUs, summing to 3.5 min.", "r²SCAN+rVV10 single point with band energies, 2 runs (4 atoms, bands at 1 k-point): 4 s (64 k-points) and 4 s (49 k-points) on 4 vCPUs (AMD EPYC).", "HSE06 single point, 4 runs: from 6 s (4 atoms, 64 k-points) to 66 s (48 atoms, 2 k-points, cell with vacuum) on 16 vCPUs, summing to 2.3 min.", "Together these used 4.0 vCPU-hours.", "These runs were for 3 cuts of its faces together."]}}